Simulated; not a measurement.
{"formula": "AgCuSe2", "space_group": "Immm", "property": "band gap", "method": {"name": "HSE06, without phonons or spin–orbit coupling", "program": "dft", "known_error": "In our tests HSE06 closed several narrow gaps, of up to 0.3 eV, and an optical one of 0.75 eV. A zero can also be false where the real crystal has a lower symmetry."}, "notes": ["The calculation keeps the crystal's symmetry, so it could miss a gap that needs orbitals or charges to order, or atoms to pair."], "structure": {"cell": {"a": 3.57, "b": 4.26, "c": 10.829}, "sites": [["Ag", "2a", 0, 0, 0], ["Cu", "2c", 0.5, 0.5, 0], ["Se", "4j", 0.5, 0, 0.3502]], "relaxed_in": "r²SCAN+rVV10", "starting_structure": "a calculated one from the Alexandria database"}, "values": {"band_gap_eV": 0.0}, "ground_state": {"method": "r²SCAN+rVV10", "program": "dft", "energy_above_hull_meV_per_atom": 98, "band_gap_eV": 0.0, "magnetic_order": "none"}, "notes_on_the_results": {"notes": ["The remaining notes are on the crystal's structure and ground state.", "Another structure of this formula, one from Alexandria in space group C2/m, lies 86 meV per atom below the crystal."]}, "run_times": {"this_property": ["HSE06 single point with band energies (4 atoms, 243 k-points, bands at 11 k-points): 41 s on 16 vCPUs (Intel Xeon).", "HSE06 single point (4 atoms, 243 k-points): 18 s on 16 vCPUs (Intel Xeon).", "Together these used 16 vCPU-minutes."]}}